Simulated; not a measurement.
{"formula": "LaSiP3", "space_group": "P2_1/c", "property": "point defect", "of": {"defect": "N on P's site", "site": ["P", "4e", 0.1601, 0.058, 0.4555]}, "method": {"name": "r²SCAN supercell at one k-point, searched from several starting structures in PBEsol, corrected for its size, and set against HSE06's band edges", "program": "VASP 6.6.1, with our DFT code for the band edges and the permittivity, and pydefect 0.10.1 for the correction"}, "notes": ["An electron that might trap itself beside it wasn't sought. Only the nearest neighbours are listed, so longer bonds may be left out."], "caution": "Some of these results are doubtful; see the notes after them.", "structure": {"cell": {"a": 4.359, "b": 12.88, "c": 7.904, "beta": 93.62}, "sites": [["La", "4e", 0.1724, 0.1876, 0.0402], ["Si", "4e", 0.4724, 0.5542, 0.82], ["P", "4e", 0.1601, 0.058, 0.4555], ["P", "4e", 0.3213, 0.7099, 0.7429], ["P", "4e", 0.3321, 0.526, 0.3986]], "relaxed_in": "r²SCAN", "starting_structure": "a calculated one from the Open Quantum Materials Database"}, "values": {"stable_charges": null, "transition_levels": null, "formation_energy_with_fermi_level_at_valence_band_top_eV": null, "formation_energy_with_fermi_level_in_mid_gap_eV": null}, "ground_state": {"method": "r²SCAN", "program": "our DFT code", "energy_above_hull_meV_per_atom": 5, "magnetic_order": "none"}, "notes_on_the_results": {"notes": ["Charges from +2 to −2 were calculated, in a supercell of 80 atoms whose images lie 11.4 Å apart. There, at one mean-value k-point, away from Γ, VASP relaxed 18 defect structures with PBEsol, and then, with r²SCAN, the best at each charge that the defect held. A relaxation stops, often at its first step in the second functional, once it is predicted to gain under 4 meV more in the first or 8 meV in the second, and that gain is counted. One that runs out of steps may have up to 50 meV left. The size correction (after Kumagai and Oba) uses a static permittivity of 17.0 to 19.3 by axis. Of three sites it is on the one that is lowest at a charge of 0, by 0.33 and 0.69 eV in PBEsol. Its other charges were started only there, and on another site its levels may differ.", "The band edges are HSE06's, by our DFT code, 1.3 eV apart. Aligned by the mean electrostatic potential, HSE06's valence-band top lies 0.26 eV below r²SCAN's, and its conduction-band bottom 0.04 eV above r²SCAN's, whose gap is 0.97 eV with the supercell's settings. Unless it is said below, a deep level stays put while those edges move, so its depth changes by that edge's shift.", "The defect's levels aren't settled, since the search for a trapped hole found only one that is spread over many atoms, whose depth this method can't give.", "What follows is what came out all the same, and none of it is settled. The states that are counted give no level in the gap.", "At a charge of 0, it has 1 P at 1.75 Å and 2 Si at 1.81 Å, where P had 1 P at 2.19 Å and 2 Si at 2.31 Å, and lies 0.8 Å off the site.", "At a charge of −2 it can rearrange, but the best such structure that was found misses being stable by 0.15 eV where it comes nearest: it has 2 Si at 1.75 Å, where P had 1 P at 2.19 Å and 2 Si at 2.31 Å (of which 1 P is now 3.16 Å away), and lies 0.8 Å off the site.", "Formation energy, not settled: 1.66 eV with the Fermi level in mid-gap (1.66 eV at the valence-band top and 1.66 eV at the conduction-band bottom), under the conditions of growth that favour the defect most, with chemical potentials, counted from the elements at 0 K, of −1.99 eV for N and −0.18 eV for P, in equilibrium with solid LaP from the Materials Project, solid LaP₂ from the Materials Project and solid Si₃N₄ from the Materials Project.", "Much of the conduction-band bottom lies on La, whose 4f levels r²SCAN misplaces, so the defect's levels are less sure than usual.", "The remaining notes are on the crystal's structure and ground state.", "The crystal lies 5 meV per atom above another structure of this formula, one from the Materials Project in space group Pna2_1.", "At its size, the gap in r²SCAN is typically 20 to 40% too narrow, by our tests, and can be under half the real one."], "on_the_method": {"known_error": "This sort of defect wasn't checked systematically, but donors' levels deeper than 0.1 eV were 0.4 eV from measured ones on average, and anion vacancies' 0.6 eV; formation energies were 0.5 eV off for Schottky and Frenkel pairs, nearly all in halides, and a like calculation of neutral oxygen vacancies was 0.8 eV off."}}, "run_times": {"this_property": ["Our DFT code, r²SCAN single point (20 atoms, 24 k-points): 12 s on 4 vCPUs (AMD EPYC).", "Our DFT code, HSE06 single point with band energies (20 atoms, 54 k-points, bands at 5 k-points): 4.9 min on 32 vCPUs (AMD EPYC).", "Our DFT code, r²SCAN single point with band energies (20 atoms, 48 k-points, bands at 4 k-points): 16 s on 4 vCPUs (AMD EPYC).", "Our DFT code, r²SCAN DFPT Γ-point phonons, permittivity and Born charges with their ground state (20 atoms, 56 k-points, further k-points of its own for the field's response): 2.0 min on 16 vCPUs (AMD EPYC).", "pydefect, finite-size charge corrections, 16 runs: 2 to 3 s each on 4 vCPUs (AMD EPYC), summing to 41 s.", "Its runs, timed or not, include those on the perfect crystal, and any on an element, but not those behind its hull of competing phases."]}}